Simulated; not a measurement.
{"formula": "C10H8Cl4O6Pb", "space_group": "C2/c", "property": "point defect", "of": {"defect": "N on O's site", "site": ["O", "8f", 0.1166, 0.0873, 0.7144]}, "method": {"name": "r²SCAN+rVV10 supercell at one k-point, searched from several starting structures in PBEsol, corrected for its size, and set against HSE06's band edges", "program": "VASP 6.6.1, with our DFT code for the band edges and the permittivity, and pydefect 0.10.1 for the correction", "known_error": "Twenty-four acceptors' levels were 0.26 eV from measured ones on average, and mostly too deep; formation energies were 0.5 eV off for Schottky and Frenkel pairs, nearly all in halides, and a like calculation of neutral oxygen vacancies was 0.8 eV off."}, "notes": ["Only the nearest neighbours are listed, so longer bonds may be left out. In such a compound of Pb, HSE06's gap may be too wide as well as too narrow, and the levels' depths err with it. The edges' error also passes into the formation energies of charged states, and of those with a shallow or localised carrier.", "The remaining notes are on the crystal's structure and ground state.", "The gap in r²SCAN+rVV10 is typically 20 to 30% too narrow, by our tests."], "caution": "Some of these results are doubtful; see the notes after them.", "structure": {"cell": {"a": 12.976, "b": 15.784, "c": 7.795, "beta": 96.84}, "sites": [["Pb", "4e", 0, 0.048, 0.25], ["H", "8f", 0.1599, 0.123, 0.5217], ["H", "8f", 0.1851, 0.4113, 0.5262], ["H", "8f", 0.1924, 0.318, 0.6547], ["H", "8f", 0.2306, 0.4174, 0.7499], ["C", "8f", 0.1323, 0.1012, 0.8732], ["C", "8f", 0.1434, 0.247, 1.0047], ["C", "8f", 0.1932, 0.1788, 0.9368], ["C", "8f", 0.1999, 0.3179, 0.0673], ["C", "8f", 0.2298, 0.3786, 0.6337], ["O", "8f", 0.1007, 0.0534, 0.9851], ["O", "8f", 0.1166, 0.0873, 0.7144], ["O", "8f", 0.1659, 0.1355, 0.4002], ["Cl", "8f", 0.0116, 0.243, 1.0107], ["Cl", "8f", 0.1372, 0.4038, 0.1435]], "relaxed_in": "r²SCAN+rVV10", "starting_structure": "a measured one from the Crystallography Open Database"}, "values": {"host_band_gap_eV": 4.68, "stable_charges": [1, 0, -1], "transition_levels": [{"charges": "+1/0", "above_valence_band_eV": 0.81, "below_conduction_band_eV": 3.87}, {"charges": "0/-1", "above_valence_band_eV": 1.92, "below_conduction_band_eV": 2.75}], "formation_energy_with_fermi_level_at_valence_band_top_eV": {"+1": 2.35, "0": 3.16, "-1": 5.09}, "formation_energy_with_fermi_level_in_mid_gap_eV": 2.75, "growth_for_these_energies": {"chemical_potentials_from_elements_at_0_K_eV": {"N": -1.03, "O": -2.08}, "in_equilibrium_with": ["the phases into which the crystal would decompose, in its place", "elemental C", "N₂ gas at 1000 K and 1 bar", "solid CO₂ from the Materials Project", "solid (H₃O)Cl from the Materials Project", "solid (H₃O)Cl·2H₂O from the Materials Project"]}, "unpaired_electrons": {"+1": 0, "0": 1, "-1": 0}, "capture_of_a_carrier": {"charge_before": 0, "captures": "electron", "zero_phonon_line_eV": 2.75, "relaxation_energy_eV": 1.35, "mean_phonon_energy_meV": 79, "huang_rhys_factor": null, "classical_barrier_to_nonradiative_capture_eV": 0.37, "emission_peak_if_radiative_eV": 1.4, "emission_width_at_300_K_eV": 0.81}}, "ground_state": {"method": "r²SCAN+rVV10", "program": "our DFT code", "energy_above_hull_meV_per_atom": 291, "magnetic_order": "none"}, "notes_on_the_results": {"notes": ["Charges from +1 to −1 were calculated, in a supercell of 116 atoms whose images lie 12.4 Å apart. There, at one mean-value k-point, away from Γ, VASP relaxed eleven defect structures with PBEsol, and then, with r²SCAN+rVV10, the best at each charge that the defect held. A relaxation stops, often at its first step in the second functional, once it is predicted to gain under 4 meV more in the first or 8 meV in the second, and that gain is counted. One that runs out of steps may have up to 50 meV left. The size correction (after Kumagai and Oba) uses a static permittivity of 4.3 to 5.6 by axis. Of three sites it is on the one that is lowest at a charge of −1, by 0.17 and 0.35 eV in PBEsol. Its other charges were started only there, and on another site its levels may differ.", "Aligned by the mean electrostatic potential, HSE06's valence-band top lies 0.55 eV below r²SCAN+rVV10's, and its conduction-band bottom 0.37 eV above r²SCAN+rVV10's, whose gap is 3.76 eV with the supercell's settings. These values leave out spin–orbit coupling, which narrows the ground state's gap by 0.07 eV. Unless it is said below, a deep level stays put while those edges move, so its depth changes by that edge's shift.", "At a charge of −1, it has 1 H at 1.04 Å and 1 C at 1.29 Å, where O had 1 C at 1.25 Å, and one H atom has moved 0.9 Å towards the defect's site. At a charge of 0, with one unpaired electron and 68% of the atoms' spin on one N, it has 1 C at 1.28 Å, where O had 1 C at 1.25 Å. At a charge of +1, it has 1 C at 1.30 Å, where O had 1 C at 1.25 Å, and 5 H atoms have moved 0.6 to 0.8 Å towards the defect's site.", "By these energies the crystal can't form from Cl₂, H₂ and O₂ at 1000 K and 1 bar (−1.20 eV for Cl, −0.71 eV for H and −1.10 eV for O), so, of the growths that its competing phases allow, the one that needs the least of those gases is taken, whether or not it is the best. These energies put the crystal 291 meV per atom above its competing phases of other formulas, so it is taken as level with them, which narrows the chemical potentials' range or fixes them.", "At a charge of 0 the defect can capture an electron from the conduction-band bottom, which frees 2.75 eV. The atoms then move, by 6.3 amu^½ Å in mass-weighted distance, and give 1.35 eV to phonons, so the emission peaks at 1.40 eV. Of that relaxation, 0.29 eV is the correction for the cell's size, mostly for the ions' polarisation beyond it. The motion and its forces are only those within the cell. By the forces that set off that motion, the phonons' mean energy is 79 meV, and so the Huang–Rhys factor is 17. That makes the band 0.77 eV wide at half its height in the cold, and 0.81 eV at 300 K. The two states' parabolas cross 0.37 eV up, which is the classical barrier to capture without light. Any error in HSE06's gap passes into these energies. Stiff modes rule the phonons' mean energy, and far softer ones the atoms' motion, so that Huang–Rhys factor can't be trusted. The electron is taken from its band's edge, though by this method it first traps itself in this crystal, by perhaps 0.92 eV, which would lower the zero-phonon line by as much. In our tests in GaN, this method's emission peaks were 0.15 to 0.9 eV too low.", "No growth is in equilibrium with so unstable a crystal. Its own atoms' chemical potentials are on average 0.29 eV higher than those that are used, and one element's may be many times that, which would shift the formation energies, but not the levels.", "The remaining notes are on the crystal's structure and ground state.", "Its volume ends 5% smaller than in the measured structure from which it began."]}, "run_times": {"this_property": ["Our DFT code, r²SCAN single point, 2 runs (58 atoms): 10 s (12 k-points) and 22 s (54 k-points) on 16 vCPUs (AMD EPYC).", "Our DFT code, r²SCAN single point with band energies, 4 runs (58 atoms): from 14 s (12 k-points, bands at 10 k-points) to 28 s (12 k-points, bands at 47 k-points) on 16 vCPUs (AMD EPYC), summing to 79 s.", "Our DFT code, HSE06 single point with band energies (58 atoms, 8 k-points, bands at 1 k-point): 2.4 min on 32 vCPUs (AMD EPYC).", "Our DFT code, r²SCAN DFPT Γ-point phonons, permittivity and Born charges with their ground state (58 atoms, 12 k-points, further k-points of its own for the field's response): 2.6 min on 16 vCPUs (AMD EPYC).", "pydefect, finite-size charge corrections, 12 runs: 2 to 3 s each on 4 vCPUs (AMD EPYC), summing to 29 s.", "Its runs, timed or not, include those on the perfect crystal, and any on an element, but not those behind its hull of competing phases."]}}